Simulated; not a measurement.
{"formula": "Bi4Ge3O12", "space_group": "I-43d", "property": "the gap and the moments in HISS, a hybrid with two range separations", "method": {"name": "a middle-range hybrid, starting from the crystal as relaxed in r²SCAN", "program": "dft", "run_in": "HISS", "in_general": "HISS has exact exchange only at middle range (Lucero et al., 2012). Spin–orbit coupling and zero-point motion are left out. Allowing for those, in our tests it usually beat HSE06 in main-group semiconductors above 1.5 eV (tetrahedral ones mostly within 0.3), copper and silver halides, and wide-gap ionic crystals, though there it stays too narrow. Narrower gaps were too wide, and transition-metal oxides' by up to 3 eV. The DFT code gives the levels and the moments, and our own scripts find the band edges among them.", "caveats": ["Spin–orbit coupling, which is left out, may narrow this gap. In our tests on 266 insulators with bismuth, pooled over methods from PBE and r²SCAN to hybrids and G₀W₀, it took 0.45 eV off the gap in the median, and up to 1.7.", "The authors of HISS fitted its three parameters partly to the band gaps of a small set of solids, and this crystal may have been among them."]}, "notes": ["The DFT code calculated the crystal as relaxed in r²SCAN, with no atom moved, in HISS, which has exact exchange only at middle range, on PBE: at most 36%, where two electrons are 0.8 Å apart, and none where they meet or are far apart."], "values": {"band_gap_by_HISS_in_eV": 5.61, "excess_of_the_least_direct_gap_over_the_band_gap_by_HISS_in_eV": 0.03}, "structure": {"cell": {"a": 10.543}, "sites": [["Bi", "16c", 0.0865, 0.0865, 0.0865], ["Ge", "12a", 0.375, 0, 0.25], ["O", "48e", 0.0383, 0.1238, 0.6804]], "relaxed_in": "r²SCAN", "starting_structure": "a measured one from the Crystallography Open Database"}, "notes_on_the_results": {"notes": ["Band gap (HISS): 5.61 eV, indirect, from H to a point near k = (0.73, 0.07, 0). At their nearest, the two edges' k-points lie 0.16 Å⁻¹ apart. The least direct gap is 5.65 eV, at a point near k = (0.8, 0, 0). Spin–orbit coupling, which is left out, may narrow this gap. In our tests on 266 insulators with bismuth, pooled over methods from PBE and r²SCAN to hybrids and G₀W₀, it took 0.45 eV off the gap in the median, and up to 1.7. r²SCAN's own gap is 4.18 eV, and its least direct gap is 4.21 eV. Here k is in the reciprocal axes of the conventional cell."]}, "run_times": {"this_calculation": ["HISS single point with band energies (38 atoms, 2×2×2 k-mesh, bands at 3 k-points): 3.1 min on 16 vCPUs (Intel Xeon)."]}}